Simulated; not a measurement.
{"formula": "C2H10F10N2Np2", "space_group": "C2/c", "property": "surface energy and band edges", "of": {"face": "(0 0 1)", "terminations": ["2 H, with CH3 (out of CH3F) at 0.51 Å and N at 1.03 Å beneath it as cut", "F (out of CH3F), with NpF at 0.84 Å beneath it as cut"]}, "method": {"name": "r²SCAN+rVV10 on a slab", "program": "dft"}, "notes": ["The cut isn't flat, but goes round some atoms.", "The cut breaks 7.3 Np–F (2.29 to 2.33 Å) bonds per nm², besides 5.4 H–F (1.67 to 2.28 Å) contacts and 1.8 H···F (1.83 Å) hydrogen bonds, for the two new faces together.", "The slab's two sides differ, so its energy and stress are their means, and any pair of numbers is in the order of the terminations.", "The slab is bare and stoichiometric. A learned potential (PET-OMat) chose its cut.", "The values leave out spin–orbit coupling.", "The remaining notes are on the crystal's structure and ground state.", "A partly filled 5f shell has several states in r²SCAN, and a calculation can end in one that is up to 0.1 eV per atom above the lowest, with another gap and another ranking of the magnetic orders.", "The ground state's moments on neptunium are the spins alone, without the orbital moments that spin–orbit coupling brings. The real moments on neptunium, and their order, may be quite different, or they may vanish.", "r²SCAN puts the filled 5f levels of neptunium too high and the empty ones too low, so the real gap may be much wider than r²SCAN's, as it was by 1.5 to 2 eV in our tests of three dioxides.", "With spin–orbit coupling a gap in r²SCAN+rVV10 is usually too narrow, so it needn't be nearer the real one than the gap without.", "r²SCAN+rVV10 can choose the wrong magnetic order, or give one to a crystal that really has none."], "caution": "Some of these results are doubtful; see the notes after them.", "values": {"mean_surface_energy_J_per_m2": null, "ionisation_energy_eV": null, "electron_affinity_eV": null}, "structure": {"cell": {"a": 15.838, "b": 6.964, "c": 8.74, "beta": 89.89}, "sites": [["N", "8f", 0.0444, 0.2482, 0.4868], ["H", "8f", -0.0011, 0.31, 0.4167], ["H", "8f", 0.0438, 0.1119, 0.8725], ["H", "8f", 0.0617, 0.0158, 0.634], ["H", "8f", 0.0614, 0.3489, 0.5672], ["H", "8f", 0.0972, 0.2177, 0.4223], ["Np", "8f", 0.2197, 0.4157, 0.1674], ["C", "8f", 0.0118, 0.0721, 0.561], ["F", "8f", 0.08, 0.4259, 0.1691], ["F", "8f", 0.1689, 0.1168, 0.2893], ["F", "8f", 0.1757, 0.1787, 0.9977], ["F", "8f", 0.18, 0.2717, 0.7047], ["F", "8f", 0.1976, 0.4515, 0.4279]], "relaxed_in": "r²SCAN+rVV10", "starting_structure": "a measured one from the Crystallography Open Database", "slab": {"atoms": 156, "thickness_A": 26.2, "surface_cell": {"a": 6.96, "b": 8.65, "gamma": 66.3}}}, "ground_state": {"method": "r²SCAN+rVV10", "program": "dft", "energy_above_hull_meV_per_atom": 31, "magnetic_order": "ferromagnetic", "kind_of_order_is_decided_in_this_method": false}, "notes_on_the_results": {"notes": ["As cut, the slab has an electric field inside, from a polar cut or from charge that passes between its sides, and it wasn't relaxed. Another termination of this face needn't have one. Such a field tilts a slab's levels, and makes its energy depend on its thickness. So its figures are unreliable, and none is given as a value.", "The remaining notes are on the crystal's structure and ground state.", "The magnetic order is undecided, since the lowest states are too close to rank with confidence."], "on_the_method": {"known_error": "None applies, since it gives no value."}}, "run_times": {"this_property": ["The learned potential PET-OMat, first guess at the structure, which DFT may not use (52 atoms): 16 s on 4 vCPUs (AMD EPYC).", "The learned potential PET-OMat, screening and relaxations of candidate slabs, 8 runs: from 10 s (at most 96 atoms) to 41 min (at most 200 atoms, 13 faces) on 16 vCPUs (AMD EPYC), summing to 62 min.", "r²SCAN+rVV10 relaxation in a fixed cell, 6 runs (spin-polarised, cell with vacuum): from 38 min (156 atoms, 6 k-points, 5 steps) to 3.4 h (156 atoms, 3 k-points, 17 steps) on 16 vCPUs (Intel Xeon), summing to 12 h.", "r²SCAN+rVV10 single point, 12 runs (spin-polarised): from 39 s (52 atoms, 3×3×3 k-mesh) to 78 min (156 atoms, 16 k-points, cell with vacuum) on 16 vCPUs, summing to 3.2 h.", "r²SCAN+rVV10 single point, 7 runs (spin-polarised, cell with vacuum): from 16 min (104 atoms, 4 k-points) to 7.2 h (156 atoms, 56 k-points) on 32 vCPUs (Intel Xeon), summing to 16 h.", "r²SCAN+rVV10 single point with band energies (260 atoms, 6 k-points, bands at 10 k-points, spin-polarised, cell with vacuum): 87 min on 32 vCPUs (Intel Xeon).", "r²SCAN+rVV10 single point with band energies, 3 runs (spin-polarised): from 81 s (52 atoms, 18 k-points, bands at 1 k-point) to 2.2 h (156 atoms, 16 k-points, bands at 20 k-points, cell with vacuum) on 16 vCPUs (Intel Xeon), summing to 3.1 h.", "HSE06 single point with band energies, 2 runs (52 atoms, 18 k-points, bands at 1 k-point, spin-polarised): 8.7 to 19 min each on 16 vCPUs.", "PBEsol+U single point, 2 runs (52 atoms, 9 k-points, spin-polarised): 43 to 66 s each on 4 vCPUs (AMD EPYC).", "PBEsol+U search for the lowest filling of the orbitals (52 atoms, 9 k-points, spin-polarised, light settings): 3.5 min on 4 vCPUs (AMD EPYC).", "HSE06 single point, with its SCF unconverged, 3 runs (spin-polarised, cell with vacuum): from 21 min (104 atoms, 4 k-points) to 69 min (156 atoms, 2 k-points) on 32 vCPUs (Intel Xeon), summing to 2.2 h.", "r²SCAN+rVV10 single point, with its SCF unconverged, 2 runs (156 atoms, 9 k-points, spin-polarised, cell with vacuum): 37 to 93 min each on 16 vCPUs.", "HSE06 single point, unfinished (104 atoms, 4 k-points, spin-polarised, cell with vacuum): 5.0 h on 32 vCPUs (Intel Xeon).", "HSE06 single point, unfinished (104 atoms, 4 k-points, spin-polarised, cell with vacuum): 15 h on 16 vCPUs (Intel Xeon).", "Together these used 1386 vCPU-hours.", "These runs were for 5 cuts of its faces together."]}}